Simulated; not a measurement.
{"formula": "Na2SrGeS4", "space_group": "R3c", "property": "the gap in a hybrid made for molecules, with unscreened exchange at long range", "method": {"name": "a long-range corrected hybrid, starting from the crystal as relaxed in r²SCAN", "program": "dft", "settings": {"hybrid": "CAM-B3LYP"}, "run_in": "CAM-B3LYP", "as_run": ["The DFT code calculated the crystal as relaxed in r²SCAN, with no atom moved, in CAM-B3LYP, which has 19% exact exchange at short range and 65% at long range, with parameters fitted to molecules."], "in_general": "CAM-B3LYP (Yanai et al., 2004) and LC-ωPBE (Vydrov and Scuseria, 2006) lack a crystal's screening. Spin–orbit coupling and zero-point motion are left out. Allowing for those, in our tests CAM-B3LYP's gaps were 1 to 3 eV too wide in semiconductors and main-group oxides, and LC-ωPBE's 4 to 5, reaching 5 and 7 with partly filled d shells. CAM-B3LYP was within about 1 eV in alkali halides and alkaline-earth fluorides. The DFT code gives the levels and the moments. Our own scripts find the band edges, taking levels between the k-mesh's points from a like hybrid of shorter range."}, "notes": ["The DFT code calculated the crystal as relaxed in r²SCAN, with no atom moved, in CAM-B3LYP, which has 19% exact exchange at short range and 65% at long range, with parameters fitted to molecules."], "values": {"band_gap_by_CAM-B3LYP_in_eV": 6.64}, "structure": {"cell": {"a": 23.673, "c": 6.948}, "sites": [["Na", "18b", 0.0064, 0.4648, 0], ["Na", "18b", 0.0673, 0.358, 0.8134], ["Sr", "18b", 0.145, 0.0103, 0.2739], ["Ge", "18b", -0.0003, 0.191, 0.7778], ["S", "18b", 0.002, 0.2532, 0.5322], ["S", "18b", 0.0082, 0.1064, 0.6821], ["S", "18b", 0.0741, 0.2534, 0.9915], ["S", "18b", 0.1852, 0.4258, 0.6112]], "relaxed_in": "r²SCAN", "starting_structure": "a measured one from the Crystallography Open Database"}, "notes_on_the_results": {"notes": ["Band gap (CAM-B3LYP): 6.64 eV, direct, at Γ. r²SCAN's own gap is 3.18 eV, and direct."]}, "run_times": {"this_calculation": ["CAM-B3LYP single point (48 atoms, 5 k-points): 99 s on 32 vCPUs (AMD EPYC).", "The DFT code, double-range-separated hybrid single point with band energies (48 atoms, 5 k-points, bands at 5 k-points): 7.0 min on 32 vCPUs (Intel Xeon).", "Together these used 4.6 vCPU-hours."]}}